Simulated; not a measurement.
{"formula": "SrYPd2Ga2", "space_group": "P-3m1", "property": "electric field gradients and quadrupole couplings", "method": {"name": "r²SCAN", "program": "our DFT code", "known_error": "In our tests on 74 crystals, 83 quadrupole couplings of various elements lay typically 10% from the measured ones, and within 25% four times in five, though small ones can be far off."}, "notes": ["The gradients are for atoms at rest. Vzz is the tensor's principal value of largest size. A coupling is the size of eQVzz/h, for the isotope's tabulated quadrupole moment Q (Stone, IAEA, INDC(NDS)-0833, 2021).", "The gradient at Pd is what is left of large parts that cancel. In our repeats of gradients over 0.3 × 10²¹ V/m² that passed our other checks, our DFT code's and VASP's sizes differed by over a quarter at 3 of 36 sites of Pd and 12 of 55 of Pt."], "caution": "Some of these results are doubtful; see the notes after them.", "structure": {"cell": {"a": 4.456, "c": 7.745}, "sites": [["Sr", "1a", 0, 0, 0], ["Y", "1b", 0, 0, 0.5], ["Pd", "2d", "1/3", "2/3", 0.2954], ["Ga", "2d", "1/3", "2/3", 0.7134]], "relaxed_in": "r²SCAN", "starting_structure": "a calculated one from the Alexandria database"}, "values": {"sites": {"Sr": {"Vzz_1e21_V_per_m2": -5.13, "asymmetry": 0.0, "isotope": "87Sr", "quadrupole_coupling_size_MHz": 37.8, "highest_NQR_line_MHz": 6.3}, "Y": {"Vzz_1e21_V_per_m2": -1.22, "asymmetry": 0.0}, "Pd": {"Vzz_1e21_V_per_m2": 9.12, "asymmetry": 0.0, "isotope": "105Pd", "quadrupole_coupling_size_MHz": 146, "highest_NQR_line_MHz": 43.7}, "Ga": {"Vzz_1e21_V_per_m2": 13.1, "asymmetry": 0.0, "Vzz_axis": "along c", "isotope": "69Ga", "quadrupole_coupling_size_MHz": 54.3, "highest_NQR_line_MHz": 27.2}}}, "ground_state": {"method": "r²SCAN", "program": "our DFT code", "energy_above_hull_meV_per_atom": 24, "magnetic_order": "none"}, "notes_on_the_results": {"notes": ["By Löwdin's projections, Ga's p orbital along the axis of Vzz holds 0.63 electrons, and the two across it 0.86 each on average. These counts move charge from anions to cations, so they compare only between sites with like neighbours, and to about 0.03 electron. In our tests such counts followed large changes of a gradient, but not always those of about 10%.", "At Sr, Y and Pd, a coarser mesh of k-points may change the gradient by up to a quarter, or by 0.04 × 10²¹ V/m² where it is small."]}, "run_times": {"this_property": ["Our DFT code, r²SCAN single point with electric field gradients (6 atoms, 3,564 k-points): 13 s on 16 vCPUs (AMD EPYC).", "Our DFT code, r²SCAN single point with electric field gradients (6 atoms, 1,764 k-points): 21 s on 4 vCPUs (AMD EPYC).", "Our DFT code, r²SCAN single point (6 atoms, 847 k-points): 20 s on 4 vCPUs (AMD EPYC).", "Together these used 6.2 vCPU-minutes."]}}